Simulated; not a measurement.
{"formula": "MgBe2S3", "space_group": "Cc", "property": "surface energy and band edges", "of": {"face": "(0 1 0)", "termination": "MgBeS, with S at 0.20 Å beneath it as cut"}, "method": {"name": "r²SCAN on a slab, with HSE06 for the band edges that are marked so", "program": "dft", "known_error": "In our tests on ten faces, ionisation energies were on average 0.4 eV off in HSE06 and 0.8 in r²SCAN, and up to 1.1 and 1.7 too low (MgO), and seven faces' affinities 0.3 and 0.4 eV off on average, and up to 0.9 and 1.2; the surface energy is untested."}, "notes": ["The cut breaks 5.4 Be–S (2.15 Å) and 5.4 Mg–S (2.43 Å) bonds per nm², for the two new faces together.", "The slab is bare and stoichiometric. A learned potential (PET-OMat) chose its cut and starting positions, from which r²SCAN relaxed it, with its middle held. A reconstruction may have been missed.", "The remaining notes are on the crystal's structure and ground state.", "The gap in r²SCAN is typically 20 to 30% too narrow, by our tests."], "structure": {"cell": {"a": 6.264, "b": 10.977, "c": 6.203, "beta": 108.31}, "sites": [["Mg", "4a", 0, 0.0883, 0], ["Be", "4a", 0.0028, 0.4168, 0.994], ["Be", "4a", 0.4956, 0.243, 0.9931], ["S", "4a", 0.3538, 0.3978, 0.0944], ["S", "4a", 0.3583, 0.2302, 0.627], ["S", "4a", 0.4072, 0.0803, 0.1303]], "relaxed_in": "r²SCAN", "starting_structure": "a calculated one from the Alexandria database", "slab": {"atoms": 36, "thickness_A": 16.5, "surface_cell": {"a": 6.2, "b": 6.26, "gamma": 108.3}}}, "values": {"surface_energy_J_per_m2": 0.65, "ionisation_energy_eV": 6.29, "electron_affinity_eV": 2.68, "ionisation_energy_hse06_eV": 6.66, "electron_affinity_hse06_eV": 2.55, "gap_at_face_eV": 3.61, "tensile_surface_stress_averaged_over_directions_N_per_m": 0.2, "outer_atoms_move_out_from_slab_middle_A": {"Mg": -0.26, "Be": -0.44, "S": 0.05}}, "ground_state": {"method": "r²SCAN", "program": "dft", "energy_above_hull_meV_per_atom": 66, "magnetic_order": "none"}, "run_times": {"this_property": ["The learned potential PET-OMat, first guess at the structure, which DFT may not use (12 atoms): 12 s on 4 vCPUs (AMD EPYC).", "The learned potential PET-OMat, screening and relaxations of candidate slabs, 4 runs (at most 128 atoms): from 49 s (1 face) to 6.5 min (14 faces) on 16 vCPUs (AMD EPYC), summing to 10 min.", "r²SCAN relaxation in a fixed cell, 4 runs (cell with vacuum): from 9 s (24 atoms, 9 k-points, 4 steps) to 34 s (108 atoms, 3 k-points, 4 steps) on 16 vCPUs (AMD EPYC), summing to 82 s.", "r²SCAN single point, 6 runs: from 9 s (12 atoms, 56 k-points) to 26 s (24 atoms, 45 k-points) on 4 vCPUs (AMD EPYC), summing to 1.7 min.", "r²SCAN single point, 9 runs: from 12 s (72 atoms, 2 k-points, cell with vacuum) to 2.0 min (72 atoms, 42 k-points, cell with vacuum) on 16 vCPUs (AMD EPYC), summing to 6.2 min.", "r²SCAN single point with band energies, 2 runs (cell with vacuum): 27 s (36 atoms, 16 k-points, bands at 20 k-points) and 2.5 min (108 atoms, 8 k-points, bands at 17 k-points) on 16 vCPUs (AMD EPYC).", "r²SCAN single point with band energies, 2 runs (12 atoms, bands at 1 k-point): 6 s (36 k-points) and 7 s (3×3×3 k-mesh) on 4 vCPUs (AMD EPYC).", "HSE06 single point with band energies (12 atoms, 3×3×3 k-mesh, bands at 2 k-points): 9 s on 16 vCPUs (AMD EPYC).", "HSE06 single point, 2 runs (cell with vacuum): 16 s (24 atoms, 4 k-points) and 54 s (72 atoms, 2 k-points) on 16 vCPUs (AMD EPYC).", "Together these used 5.9 vCPU-hours.", "These runs were for 4 cuts of its faces together."]}}